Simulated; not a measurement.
{"formula": "Zr2Rh3Ge", "space_group": "P6_3/mmc", "property": "plasma frequency and Fermi velocity", "method": {"name": "r²SCAN", "program": "The DFT code and BoltzTraP2 26.3.1", "known_error": "In our tests on 28 metals, its plasma frequencies missed the measured ones by 13% in the median and were mostly too high, most of all in the magnets Fe and FeSn, at 1.7 and 2.6 times the measured."}, "notes": ["BoltzTraP2 interpolated the bands from 1368 irreducible k-points. The sums over the Fermi surface are at 300 K, without spin–orbit coupling. The plasma frequency is Drude's, unscreened. All electrons are taken to have one mean free path λ, which isn't calculated. Correlations that make electrons heavier are left out."], "structure": {"cell": {"a": 5.344, "c": 7.895}, "sites": [["Zr", "4f", "1/3", "2/3", 0.0603], ["Rh", "6h", 0.8301, 0.6602, 0.25], ["Ge", "2a", 0, 0, 0]], "relaxed_in": "r²SCAN", "starting_structure": "a calculated one from the Alexandria database"}, "values": {"plasma_frequency_eV": 3.35, "rms_fermi_velocity_1e5_m_per_s": 3.47, "resistivity_times_mean_free_path_1e-16_ohm_m2": 16.3, "lowest_plasma_frequency_eV": 2.75, "highest_plasma_frequency_eV": 4.32, "resistivity_times_mean_free_path_along_best_axis_1e-16_ohm_m2": 10.3, "resistivity_times_mean_free_path_along_worst_axis_1e-16_ohm_m2": 22.8}, "ground_state": {"method": "r²SCAN", "program": "dft", "energy_above_hull_meV_per_atom": 99, "magnetic_order": "none"}, "notes_on_the_results": {"notes": ["The plasma frequency is 2.75 eV in the ab plane and 4.32 along c, with a root mean square of 3.35. On their own k-mesh, these sums have 0.58 states per eV and atom at the Fermi level.", "The resistivity times λ is 22.8 × 10⁻¹⁶ Ω m² in the ab plane and 10.3 along c, with a harmonic mean of 16.3."]}, "run_times": {"this_property": ["r²SCAN single point with band energies (12 atoms, 320 k-points, bands at 48 k-points): 17 s on 4 vCPUs (Intel Xeon).", "r²SCAN single point with band energies, 9 runs (12 atoms, 320 k-points): from 12 s (bands at 95 k-points) to 36 s (bands at 684 k-points) on 16 vCPUs, summing to 2.9 min.", "BoltzTraP2, band interpolation and Boltzmann transport, 5 runs (12 atoms): from 4 s (7 bands, 48 irreducible k-points) to 18 s (7 bands, 1,368 irreducible k-points) on 4 vCPUs (Intel Xeon), summing to 36 s.", "Together these used 50 vCPU-minutes."]}}